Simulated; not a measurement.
{"formula": "Ho2Al", "space_group": "Pnma", "property": "surface energy and work function", "of": {"face": "(0 0 1)", "termination": "Ho, with Al at 0.28 Å beneath it as cut"}, "method": {"name": "r²SCAN on a slab", "program": "our DFT code", "known_error": "In our r²SCAN tests, work functions were 0.2 eV too low on average and up to 0.7 (37 faces of 16 crystals), and five elements' mean surface energies within 21% of measurement; compounds' are untested."}, "notes": ["The surface stress is rough: in our test on one face of a metal, it went from 0.8 to 1.9 N/m with the mesh and the thickness.", "The cut breaks 18.2 Ho–Al (3.09 to 3.17 Å) and 18.2 Ho–Ho (3.43 to 3.80 Å) bonds per nm², for the two new faces together.", "The slab is bare and stoichiometric. A learned potential (PET-OMat) chose its cut and starting positions, from which r²SCAN relaxed it. A reconstruction may have been missed, and no other thickness was tried.", "The remaining notes are on the crystal's structure and ground state.", "Ho is calculated as trivalent, with its 4f electrons held in the core, so their moment and levels are left out. Its PAW file is pslibrary's, regenerated with an added f projector that was set by agreement with VASP."], "caution": "The crystal's structure or ground state is in some doubt; see the notes after the results.", "values": {"surface_energy_J_per_m2": 1.33, "work_function_eV": 3.4, "tensile_surface_stress_averaged_over_directions_N_per_m": 0.6, "outer_atoms_move_out_from_slab_middle_A": {"Ho": -0.09}}, "structure": {"cell": {"a": 6.509, "b": 5.059, "c": 9.363}, "sites": [["Ho", "4c", 0.026, 0.25, 0.2098], ["Ho", "4c", 0.1903, 0.25, 0.5732], ["Al", "4c", 0.2108, 0.25, 0.8969]], "relaxed_in": "r²SCAN", "starting_structure": "a calculated one from the Materials Project", "slab": {"atoms": 24, "thickness_A": 18.7, "surface_cell": {"a": 5.06, "b": 6.51, "gamma": 90.0}}}, "ground_state": {"method": "r²SCAN", "program": "our DFT code", "energy_above_hull_meV_per_atom": 0, "magnetic_order_without_4f_moments": "none"}, "notes_on_the_results": {"notes": ["Another cut of this face gives 1.31 J/m².", "The remaining notes are on the crystal's structure and ground state.", "Learned potentials relaxed some other structures of this formula and put them higher, and DFT didn't calculate them, so one may still be lower."]}, "run_times": {"this_property": ["The learned potential PET-OMat, first guess at the structure, which DFT may not use (12 atoms): 9 s on 4 vCPUs (AMD EPYC).", "The learned potential PET-OMat, screening and relaxations of candidate slabs, 3 runs (at most 112 atoms): from 37 s (1 face) to 3.4 min (14 faces) on 16 vCPUs (AMD EPYC), summing to 4.8 min.", "Our DFT code, r²SCAN relaxation in a fixed cell, 7 runs (cell with vacuum): from 35 s (24 atoms, 32 k-points, 5 steps) to 1.9 min (48 atoms, 16 k-points, 5 steps) on 16 vCPUs (AMD EPYC), summing to 8.0 min.", "Our DFT code, r²SCAN single point, 11 runs: from 13 s (12 atoms, 693 k-points) to 2.4 min (48 atoms, 36 k-points, cell with vacuum) on 16 vCPUs (AMD EPYC), summing to 7.9 min.", "Together these used 5.5 vCPU-hours.", "These runs were for 7 cuts of its faces together."]}}